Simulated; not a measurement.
{"series": "Core levels of the products of the adsorption of the compounds MCl4 on bare RuAl(110)", "what_changes": "the central atom M", "about": "These values are gathered from the members' own records, and the series may have further members that aren't given here. A pair of members is compared in the methods that have both. The methods disagree on it if two put it in opposite orders, each by more than any stated margin, and it's otherwise too close to tell if one is within that margin. Signs are counted likewise. A percentage is null where the mean size is within the margin. Agreement between methods doesn't show that they're right.", "quantities": [{"quantity": "shift of the named atom's line from the free molecule's, in eV", "methods_and_checks": ["Plane-wave PAW DFT in VASP 6.6.1, as the difference of total energies with and without a core hole, corrected on a surface for the hole's periodic images. Each functional takes the same structure, which r²SCAN+rVV10 in our DFT code relaxed, mostly from a learned potential's proposal. Each element's binding energies are tied to one measured line, so the functionals' agreement on their size shows little, and it's their changes between members that test them. The runs have a frozen core, and on our test molecules r²SCAN's 2p shifts of Al, Si, P and S were on average 6 to 7% larger than all-electron PySCF's, by up to 0.6 eV, and some metals' were off by as large a share or more. A small shift whose initial- and final-state parts nearly cancel can be off by a larger one. A member with unlike atoms of an element gives the sort that its note names. Unless the quantity names an element, that atom can be of another element from one member to the next, as the one that binds comes first. Outside metals each face has its own zero, its vacuum level, so a change of binding energy between faces includes that of their potentials, and spectra wouldn't show it as it stands. Members can differ in their site and coverage, and their own records have the known errors."], "members": [{"member": "SiCl4", "note": "2p3/2 of Si in Cl2Si, bonded to 2 Cl, and to Ru of the surface; counted from free SiCl4's Si bonded to 4 Cl; its sort is unchecked against measurements", "r²SCAN": -4.77, "RPBE": -4.66, "PBEsol": -4.42}, {"member": "TiCl4", "note": "2p3/2 of Ti in Cl3Ti, bonded to 3 Cl, and to Ru and 2 Al of the surface; counted from free TiCl4's Ti bonded to 4 Cl; its own record has a doubt; its sort is unchecked against measurements. The runs have no spin, and for such a Ti cases with and without spin compare poorly.", "RPBE": -5.38, "PBEsol": -5.15}, {"member": "GeCl4", "note": "3d5/2 of Ge in ClGe, bonded to Cl, and to 2 Ru of the surface; counted from free GeCl4's Ge bonded to 4 Cl; its sort is unchecked against measurements", "r²SCAN": -5.42, "RPBE": -5.27, "PBEsol": -5.08}, {"member": "SnCl4", "note": "3d5/2 of Sn in Cl2Sn, bonded to 2 Cl, and to Ru of the surface; counted from free SnCl4's Sn bonded to 4 Cl; its sort is unchecked against measurements", "r²SCAN": -4.66, "RPBE": -4.55, "PBEsol": -4.39}, {"member": "HfCl4", "note": "4f7/2 of Hf in Cl3Hf, bonded to 3 Cl, and to 2 Ru and Al of the surface; counted from free HfCl4's Hf bonded to 4 Cl; its sort is unchecked against measurements", "r²SCAN": -3.97, "RPBE": -3.88, "PBEsol": -3.72}]}, {"quantity": "Cl 2p3/2 binding energy from the Fermi level, in eV", "methods_and_checks": ["Plane-wave PAW DFT in VASP 6.6.1, as the difference of total energies with and without a core hole, corrected on a surface for the hole's periodic images. Each functional takes the same structure, which r²SCAN+rVV10 in our DFT code relaxed, mostly from a learned potential's proposal. Each element's binding energies are tied to one measured line, so the functionals' agreement on their size shows little, and it's their changes between members that test them. The runs have a frozen core, and on our test molecules r²SCAN's 2p shifts of Al, Si, P and S were on average 6 to 7% larger than all-electron PySCF's, by up to 0.6 eV, and some metals' were off by as large a share or more. A small shift whose initial- and final-state parts nearly cancel can be off by a larger one. A member with unlike atoms of an element gives the sort that its note names. Unless the quantity names an element, that atom can be of another element from one member to the next, as the one that binds comes first. Outside metals each face has its own zero, its vacuum level, so a change of binding energy between faces includes that of their potentials, and spectra wouldn't show it as it stands. Members can differ in their site and coverage, and their own records have the known errors."], "members": [{"member": "SiCl4", "note": "2p3/2 of Cl, bonded to Al and 2 Ru of the surface; its sort is unchecked against measurements", "r²SCAN": 198.87, "RPBE": 198.91, "PBEsol": 198.97}, {"member": "TiCl4", "note": "2p3/2 of Cl, bonded to Al and 2 Ru of the surface; its sort is unchecked against measurements", "r²SCAN": 198.84, "RPBE": 198.89, "PBEsol": 198.95}, {"member": "GeCl4", "note": "2p3/2 of Cl, bonded to 2 Ru and Al of the surface; its sort is unchecked against measurements", "r²SCAN": 198.9, "RPBE": 198.94, "PBEsol": 199.01}, {"member": "SnCl4", "note": "2p3/2 of Cl, bonded to Al and 2 Ru of the surface; its sort is unchecked against measurements", "r²SCAN": 198.85, "RPBE": 198.9, "PBEsol": 198.97}, {"member": "HfCl4", "note": "2p3/2 of Cl, bonded to Al and 2 Ru of the surface; its sort is unchecked against measurements", "r²SCAN": 198.84, "RPBE": 198.89, "PBEsol": 198.95}], "agreement": {"margin": 0.1, "all methods": {"on_each_member's_sign": {"agree": 5, "disagree": 0}, "on_each_pair's_order": {"agree": 0, "disagree": 0, "too_close_to_tell": 10}}, "RPBE against r²SCAN": {"on_each_member's_sign": {"agree": 5, "disagree": 0}, "on_each_pair's_order": {"agree": 0, "disagree": 0, "too_close_to_tell": 10}, "mean_difference": 0.046, "mean_absolute_difference_as_percent_of_the_mean_size": 0.0, "mean_absolute_difference_in_changes_between_members_as_percent_of_their_mean_size": null}, "PBEsol against r²SCAN": {"on_each_member's_sign": {"agree": 5, "disagree": 0}, "on_each_pair's_order": {"agree": 0, "disagree": 0, "too_close_to_tell": 10}, "mean_difference": 0.11, "mean_absolute_difference_as_percent_of_the_mean_size": 0.1, "mean_absolute_difference_in_changes_between_members_as_percent_of_their_mean_size": null}}}, {"quantity": "shift from the substrate's own line, of a surface atom that the species has changed, in eV", "methods_and_checks": ["Plane-wave PAW DFT in VASP 6.6.1, as the difference of total energies with and without a core hole, corrected on a surface for the hole's periodic images. Each functional takes the same structure, which r²SCAN+rVV10 in our DFT code relaxed, mostly from a learned potential's proposal. Each element's binding energies are tied to one measured line, so the functionals' agreement on their size shows little, and it's their changes between members that test them. The runs have a frozen core, and on our test molecules r²SCAN's 2p shifts of Al, Si, P and S were on average 6 to 7% larger than all-electron PySCF's, by up to 0.6 eV, and some metals' were off by as large a share or more. A small shift whose initial- and final-state parts nearly cancel can be off by a larger one. A member with unlike atoms of an element gives the sort that its note names. Unless the quantity names an element, that atom can be of another element from one member to the next, as the one that binds comes first. Outside metals each face has its own zero, its vacuum level, so a change of binding energy between faces includes that of their potentials, and spectra wouldn't show it as it stands. Members can differ in their site and coverage, and their own records have the known errors."], "members": [{"member": "SiCl4", "note": "3d5/2 of surface Ru bonded to 6 Al and 4 Ru, and to Si of the species; its sort is unchecked against measurements", "r²SCAN": 0.39, "RPBE": 0.35, "PBEsol": 0.32}, {"member": "TiCl4", "note": "3d5/2 of surface Ru bonded to 6 Al and 4 Ru, and to Ti of the species; its sort is unchecked against measurements", "r²SCAN": 0.46, "RPBE": 0.45, "PBEsol": 0.43}, {"member": "GeCl4", "note": "3d5/2 of surface Ru bonded to 6 Al and 4 Ru, and to Cl of the species; its sort is unchecked against measurements", "r²SCAN": 0.03, "RPBE": 0.01, "PBEsol": 0.03}, {"member": "SnCl4", "note": "3d5/2 of surface Ru bonded to 6 Al and 4 Ru, and to Cl of the species; its sort is unchecked against measurements", "r²SCAN": -0.03, "RPBE": -0.03, "PBEsol": -0.01}, {"member": "HfCl4", "note": "3d5/2 of surface Ru bonded to 6 Al and 4 Ru, and to Cl of the species; its sort is unchecked against measurements", "r²SCAN": -0.03, "RPBE": -0.04, "PBEsol": -0.02}], "agreement": {"margin": 0.1, "all methods": {"on_each_member's_sign": {"agree": 2, "disagree": 0, "too_close_to_tell": 3}, "on_each_pair's_order": {"agree": 6, "disagree": 0, "too_close_to_tell": 4}}, "RPBE against r²SCAN": {"on_each_member's_sign": {"agree": 2, "disagree": 0, "too_close_to_tell": 3}, "on_each_pair's_order": {"agree": 6, "disagree": 0, "too_close_to_tell": 4}, "mean_difference": -0.016, "mean_absolute_difference_as_percent_of_the_mean_size": 8.5, "mean_absolute_difference_in_changes_between_members_as_percent_of_their_mean_size": 6.4}, "PBEsol against r²SCAN": {"on_each_member's_sign": {"agree": 2, "disagree": 0, "too_close_to_tell": 3}, "on_each_pair's_order": {"agree": 6, "disagree": 0, "too_close_to_tell": 4}, "mean_difference": -0.014, "mean_absolute_difference_as_percent_of_the_mean_size": 13.8, "mean_absolute_difference_in_changes_between_members_as_percent_of_their_mean_size": 15.7}}}]}